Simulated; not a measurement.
{"formula": "C16H16N2", "space_group": "P2_1/c", "property": "effective masses", "method": {"name": "r²SCAN+rVV10 without spin–orbit coupling or phonons, as the bare bands' conductivity masses, averaged over each edge's carriers at 300 K", "program": "The DFT code and BoltzTraP2 26.3.1"}, "notes": ["A carrier's mass is the harmonic mean over directions.", "The distance to the next band is the least at one k-point, among the states within 0.1 eV of the edge.", "Coordinates of k are in the reciprocal axes of the conventional cell.", "The remaining notes are on the crystal's structure and ground state.", "In a crystal of molecules, the gap in r²SCAN+rVV10 was typically 35 to 45% narrower than by G₀W₀ in our tests."], "structure": {"cell": {"a": 5.913, "b": 12.992, "c": 8.467, "beta": 103.34}, "sites": [["C", "4e", 0.0541, 0.2406, 0.5005], ["C", "4e", 0.0794, 0.0812, 0.3554], ["C", "4e", 0.1561, 0.5931, 0.2254], ["C", "4e", 0.1809, 0.1565, 0.4669], ["C", "4e", 0.1793, 0.7514, 0.0782], ["C", "4e", 0.2203, 0.5082, 0.8203], ["C", "4e", 0.2675, 0.5184, 0.3458], ["C", "4e", 0.2821, 0.6784, 0.191], ["H", "4e", 0.1371, 0.2024, 0.0886], ["H", "4e", 0.166, 0.5803, 0.8673], ["H", "4e", 0.2039, 0.5184, 0.6902], ["H", "4e", 0.1876, 0.0571, 0.8506], ["H", "4e", 0.281, 0.6846, 0.5506], ["H", "4e", 0.3632, 0.1494, 0.5275], ["H", "4e", 0.4038, 0.0039, 0.3753], ["H", "4e", 0.4632, 0.6853, 0.2537], ["N", "4e", 0.4594, 0.5402, 0.4481]], "relaxed_in": "r²SCAN+rVV10", "starting_structure": "a measured one from the Crystallography Open Database"}, "values": {"electron_mass_mₑ": 5.1, "electron_masses_by_direction_mₑ": {"at 4° from a": 2.8, "along b": 6.1, "at 4° from the normal to the ab plane": 15}, "electron_density_of_states_mass_mₑ": 5.5, "effective_density_of_conduction_states_at_300_K_per_cm3": 3.2e+20, "conduction_bottom_at": "zone-boundary point k = (0.5, 0, 0)", "distance_to_the_next_conduction_band_eV": 0.0, "hole_mass_mₑ": 3.1, "hole_masses_by_direction_mₑ": {"at 5° from [101]": 1.6, "along b": 3.3, "at 15° from [10−1]": 19}, "hole_density_of_states_mass_mₑ": 5.8, "effective_density_of_valence_states_at_300_K_per_cm3": 3.5e+20, "valence_top_at": "zone-boundary point k = (0.5, 0, 0)", "distance_to_the_next_valence_band_eV": 0.0}, "ground_state": {"method": "r²SCAN+rVV10", "program": "dft", "energy_above_hull_meV_per_atom": 189, "magnetic_order": "none"}, "notes_on_the_results": {"notes": ["The remaining notes are on the crystal's structure and ground state.", "Its volume ends 9% smaller than in the measured structure from which it began. The calculation leaves out thermal and zero-point expansion."], "on_the_method": {"known_error": "We have no test on crystals of molecules or on bands as narrow as its electrons' and holes', whose masses depend strongly on the functional, and whose real carriers often hop as small polarons."}}, "run_times": {"this_property": ["r²SCAN+rVV10 single point with band energies, 6 runs (68 atoms, 20 k-points): from 7 s (bands at 1 k-point) to 90 s (bands at 320 k-points) on 16 vCPUs (Intel Xeon), summing to 5.1 min.", "BoltzTraP2, band interpolation and Boltzmann transport (68 atoms, 6 bands, 468 irreducible k-points): 3 s on 4 vCPUs (AMD EPYC).", "Together these used 82 vCPU-minutes."]}}